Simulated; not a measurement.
{"material": "amorphous Ti₀.₆Al₀.₄O₁.₃₁N₀.₃₃ on monolayer MoS₂", "family": "amorphous insulators on monolayer channels", "design": {"channel": "MoS2", "host": "Ti", "guest": "Al", "share": 0.4, "nitrogen": 0.2}, "what": "one periodic stack of amorphous Ti₀.₆Al₀.₄O₁.₃₁N₀.₃₃ and monolayer MoS₂, with two interfaces", "formula": "Al19Mo12Ti29H8N17O65S24", "method": "A stack is periodic, with one perfect trigonal prismatic sheet of 12 formula units between the two faces of a film of the insulator. The film was melted and quenched alone by the learned potential PET-MAD, with every mass set to 25 u, and four hydrogens on each face, which extra anions balance (two H₂O in an oxide). Restraints kept it within 21 Å, the anions apart, and each hydrogen on an anion near its face. That potential, with D3's dispersion, laid the sheet on the film and set the stack's height. Then r²SCAN+rVV10 relaxed its atoms for up to about eight steps at Γ, and r²SCAN at one other k-point lined up the sheet and the film's middle by the potentials at their atoms. The insulator's edges are medians over 6 cells of the glass alone, which PET-MAD quenched and r²SCAN relaxed. They are from PBE0 with 1/ε∞ of exact exchange, in one snapshot of PET-MAD's zero-point and 300 K vibrations. The sheet is cut from the 2H crystal, as r²SCAN+rVV10 relaxes that. Its edges are the free sheet's in HSE06, each moved as spin–orbit coupling moves r²SCAN's. The code is our DFT code, but for the crystal, the spin–orbit shifts and the glass's ε∞, which are VASP's.", "check_against_measurements": {"summary": "This method failed its check, against 20 barriers for holes by photoemission on MoS₂ and WS₂ of one or more layers. A change of insulator was 1.31 eV off (root mean square), where 0.5 was allowed and predicting no change gives 1.28. The values were 1.0 eV off, and the worst, one each of TiO₂ and ZnO, 2.5 eV. Three changes of channel on silica were 0.95 eV off, against 0.57. Six conduction edges by internal photoemission were from 0.4 eV too low to 1.4 eV too high. These figures are from before hydrogen was tethered to the anions in the melt. The channel's gap, which the barrier for electrons subtracts, is unchecked, as are the density, the permittivity and the bonds.", "properties": {}}, "caveats": ["The barriers rest on the dipoles of the film's faces, which the potential and the assumed amount of hydrogen set, and the standard errors leave that out. The potential feels no long-range field, and nothing keeps a film unpolarised. So a stack's barriers are for the film's middle, between faces whose own can differ by 2 eV. An insulator that is grown on a sheet may meet it quite differently, and its screening of the sheet's gap isn't included.", "A stack has a gap if r²SCAN gives it over 0.3 eV at its one k-point. The others are averaged in, and the mean is unsound if they are the majority.", "By our own rule, a cell is partly crystallised if its cations' strongest Bragg peak is over half a perfect crystal's. Glassy ones have 0.15 to 0.4 of it, and some lie between.", "The hybrid's gaps of these glasses can miss those of real films by about 2 eV either way. Silica's is 9.9 eV against a measured 8.9 (Afanas'ev and Stesmans, 2000).", "The quick quench leaves defects in some films, such as molecules of water, or silicon with under four anions."], "against_photoemission": "This very pair wasn't compared. In the check's TiO₂ on monolayer MoS₂, the barrier for holes is within 0.1 eV of one group's measured value. In the check's TiO₂ on multilayer MoS₂, the barrier for holes is 2.49 eV above one group's measured value. Those two groups' measurements conflict by about 2.5 eV, once the calculated change with thickness is allowed for. Nitrogen moves the valence edge, and this design may miss by another amount.", "this_stack": {"electron_barrier_ev": 0.803, "hole_barrier_ev": 1.213, "r2scan_gap_at_one_k_point_ev": 1.852}, "mean_of_all_stacks": {"electron_barrier_ev": 0.739, "hole_barrier_ev": 1.278, "percent_with_a_gap": 100.0}, "partly_crystallised": false, "strongest_bragg_peak_of_the_cations": 0.267, "closest_pair_across_without_hydrogen": {"atoms": "S–O", "angstrom": 2.91}, "hydrogens_on_no_anion": 0, "oxygens_with_two_or_more_hydrogens": 0, "quench_ps": 15.0, "structure_from_learned_potential": {"lattice_angstrom": [[11.0, 0.0, 0.0], [-5.5, 9.526, 0.0], [0.0, 0.0, 23.799]], "sites_fractional": [["Mo", 0.159, 0.669, 0.0747], ["S", 0.8261, 0.3358, 0.0086], ["S", 0.8237, 0.3356, 0.1389], ["Mo", 0.3254, 0.0033, 0.0751], ["S", 0.9935, 0.6706, 0.0091], ["S", 0.9917, 0.6689, 0.1398], ["Mo", 0.158, 0.1685, 0.074], ["S", 0.8273, 0.8362, 0.0085], ["S", 0.8243, 0.8354, 0.1392], ["Mo", 0.3246, 0.5008, 0.0735], ["S", 0.9922, 0.1694, 0.0086], ["S", 0.991, 0.1684, 0.1395], ["Mo", 0.4922, 0.8359, 0.0729], ["S", 0.1583, 0.5026, 0.0089], ["S", 0.1598, 0.5023, 0.1396], ["Mo", 0.4924, 0.3369, 0.0742], ["S", 0.1589, 0.002, 0.0093], ["S", 0.1583, 0.0031, 0.1402], ["Mo", 0.66, 0.6687, 0.0732], ["S", 0.3249, 0.3347, 0.0084], ["S", 0.3241, 0.3346, 0.1386], ["Mo", 0.8256, 0.0017, 0.0735], ["S", 0.4918, 0.6681, 0.008], ["S", 0.4923, 0.6691, 0.1372], ["Mo", 0.6586, 0.1685, 0.0738], ["S", 0.3241, 0.8377, 0.0098], ["S", 0.3272, 0.8363, 0.1398], ["Mo", 0.8253, 0.5031, 0.0737], ["S", 0.4922, 0.1698, 0.0098], ["S", 0.4935, 0.1706, 0.1399], ["Mo", 0.9921, 0.8361, 0.0746], ["S", 0.659, 0.502, 0.0081], ["S", 0.6598, 0.5035, 0.1389], ["Mo", 0.9925, 0.3356, 0.0744], ["S", 0.6595, 0.0026, 0.0077], ["S", 0.6583, 0.0012, 0.1378], ["O", 0.1334, 0.5347, 0.3693], ["Al", 0.6739, 0.7103, 0.4993], ["Ti", 0.0489, 0.8255, 0.5919], ["O", 0.3682, 0.4423, 0.6247], ["O", 0.1435, 0.4904, 0.5804], ["Al", 0.0589, 0.1325, 0.8131], ["Ti", 0.3633, 0.0753, 0.3621], ["O", 0.0777, 0.985, 0.7902], ["O", 0.3791, 0.2569, 0.3268], ["Al", 0.8775, 0.5431, 0.4736], ["Ti", 0.0308, 0.066, 0.6679], ["Ti", 0.3606, 0.5699, 0.5681], ["O", 0.2675, 0.3762, 0.412], ["O", 0.6343, 0.7139, 0.4267], ["Ti", 0.7443, 0.3752, 0.3734], ["O", 0.6931, 0.377, 0.2938], ["O", 0.8543, 0.2398, 0.8395], ["Al", 0.9662, 0.2572, 0.4834], ["Ti", 0.1517, 0.8648, 0.7662], ["Al", 0.7151, 0.13, 0.5807], ["Ti", 0.9759, 0.3501, 0.6179], ["O", 0.8777, 0.6901, 0.6042], ["O", 0.4265, 0.467, 0.7313], ["O", 0.1394, 0.4577, 0.8577], ["N", 0.7347, 0.5869, 0.4817], ["O", 0.9417, 0.7316, 0.7611], ["Ti", 0.2321, 0.529, 0.429], ["N", 0.8697, 0.947, 0.7085], ["O", 0.1435, 0.7366, 0.7061], ["N", 0.9837, 0.5092, 0.6546], ["O", 0.3778, 0.6608, 0.7917], ["N", 0.0259, 0.1389, 0.3477], ["O", 0.0526, 0.9239, 0.5243], ["O", 0.4363, 0.9542, 0.3104], ["N", 0.5023, 0.4837, 0.2448], ["Al", 0.4832, 0.8909, 0.641], ["O", 0.5416, 0.6644, 0.5486], ["O", 0.5611, 0.9303, 0.454], ["O", 0.2219, 0.5236, 0.6955], ["O", 0.8688, 0.0113, 0.8168], ["O", 0.832, 0.2726, 0.3434], ["O", 0.3083, 0.0018, 0.7347], ["O", 0.3537, 0.033, 0.8954], ["Al", 0.2275, 0.6372, 0.8283], ["Ti", 0.2408, 0.3736, 0.7069], ["N", 0.7659, 0.2707, 0.6316], ["N", 0.5414, 0.1553, 0.3956], ["Ti", 0.5734, 0.4694, 0.6724], ["O", 0.3658, 0.7201, 0.6146], ["O", 0.6765, 0.7357, 0.7873], ["O", 0.0734, 0.1775, 0.4874], ["Ti", 0.3658, 0.8344, 0.4605], ["Ti", 0.6475, 0.1422, 0.4519], ["Al", 0.2598, 0.2552, 0.4688], ["Ti", 0.5973, 0.393, 0.4671], ["O", 0.2379, 0.6857, 0.278], ["O", 0.9143, 0.9854, 0.6053], ["Al", 0.3128, 0.7875, 0.3384], ["Ti", 0.0426, 0.9771, 0.3548], ["O", 0.701, 0.1289, 0.2488], ["Ti", 0.7062, 0.8531, 0.6591], ["O", 0.6915, 0.6531, 0.3279], ["O", 0.1439, 0.7312, 0.5844], ["O", 0.1156, 0.9519, 0.6505], ["Ti", 0.5635, 0.4475, 0.3043], ["N", 0.5577, 0.8393, 0.7013], ["Al", 0.3934, 0.915, 0.8652], ["O", 0.8866, 0.1986, 0.5499], ["O", 0.4234, 0.0127, 0.6262], ["O", 0.9318, 0.8294, 0.3996], ["Al", 0.8535, 0.1247, 0.3634], ["O", 0.5081, 0.2605, 0.6958], ["Ti", 0.5113, 0.675, 0.7469], ["Ti", 0.9489, 0.0128, 0.5309], ["O", 0.0523, 0.6899, 0.4764], ["O", 0.639, 0.6661, 0.6724], ["Ti", 0.863, 0.8539, 0.7746], ["O", 0.093, 0.2843, 0.7694], ["Ti", 0.9436, 0.5648, 0.7274], ["O", 0.2423, 0.819, 0.8192], ["N", 0.2927, 0.6563, 0.493], ["O", 0.2211, 0.1881, 0.6966], ["Al", 0.5993, 0.9798, 0.2865], ["Ti", 0.7975, 0.4872, 0.6095], ["O", 0.9121, 0.4905, 0.5438], ["Ti", 0.2228, 0.2788, 0.342], ["Al", 0.587, 0.8312, 0.4008], ["O", 0.5716, 0.9832, 0.8517], ["O", 0.5995, 0.8248, 0.2531], ["O", 0.9675, 0.4265, 0.2531], ["O", 0.6673, 0.1202, 0.7458], ["N", 0.6044, 0.4302, 0.5964], ["O", 0.3258, 0.7371, 0.893], ["Al", 0.4119, 0.3495, 0.5707], ["Al", 0.7251, 0.814, 0.2992], ["O", 0.5944, 0.1273, 0.5305], ["N", 0.2073, 0.0769, 0.4097], ["N", 0.7505, 0.4877, 0.6922], ["Ti", 0.4103, 0.0958, 0.5473], ["O", 0.3178, 0.4048, 0.5208], ["N", 0.2601, 0.8634, 0.3981], ["O", 0.6486, 0.9593, 0.6055], ["Ti", 0.1449, 0.8881, 0.4522], ["Al", 0.1073, 0.5949, 0.528], ["Ti", 0.128, 0.5037, 0.2922], ["Ti", 0.1783, 0.6394, 0.6518], ["N", 0.4215, 0.2528, 0.4992], ["Al", 0.7958, 0.2992, 0.2698], ["Al", 0.9991, 0.3748, 0.8019], ["O", 0.7883, 0.8929, 0.5044], ["O", 0.829, 0.1511, 0.4363], ["O", 0.8652, 0.5582, 0.3906], ["O", 0.3256, 0.1709, 0.5967], ["Ti", 0.7293, 0.0758, 0.8116], ["N", 0.7423, 0.3472, 0.4572], ["O", 0.8664, 0.3717, 0.748], ["O", 0.0631, 0.4349, 0.4706], ["N", 0.7021, 0.9458, 0.344], ["O", 0.4006, 0.7251, 0.3859], ["O", 0.0626, 0.5602, 0.7899], ["O", 0.5989, 0.436, 0.3912], ["O", 0.0445, 0.2502, 0.6547], ["O", 0.1858, 0.9787, 0.3063], ["N", 0.3027, 0.9417, 0.5032], ["Ti", 0.6989, 0.2756, 0.7056], ["O", 0.9058, 0.891, 0.281], ["O", 0.2197, 0.3995, 0.2929], ["Ti", 0.341, 0.1104, 0.6739], ["O", 0.1521, 0.2083, 0.8738], ["Al", 0.7559, 0.6516, 0.3994], ["H", 0.434, 0.491, 0.2189], ["H", 0.9403, 0.959, 0.251], ["H", 0.178, 0.9443, 0.2685], ["H", 0.5535, 0.769, 0.22], ["H", 0.3839, 0.7085, 0.9126], ["H", 0.4293, 0.1178, 0.9105], ["H", 0.1963, 0.1628, 0.8923], ["H", 0.1758, 0.4008, 0.8736]]}, "structure_after_r2scan": {"lattice_angstrom": [[11.0, 0.0, 0.0], [-5.5, 9.526, 0.0], [0.0, 0.0, 23.799]], "sites_fractional": [["Mo", 0.1441, 0.6733, 0.0731], ["S", 0.8106, 0.3392, 0.007], ["S", 0.8089, 0.3393, 0.1381], ["Mo", 0.3105, 0.0075, 0.0736], ["S", 0.9783, 0.6734, 0.0068], ["S", 0.9771, 0.6729, 0.1385], ["Mo", 0.1425, 0.1724, 0.0725], ["S", 0.8115, 0.8398, 0.0064], ["S", 0.8101, 0.8397, 0.1377], ["Mo", 0.309, 0.505, 0.0721], ["S", 0.977, 0.1736, 0.0066], ["S", 0.9754, 0.1717, 0.1385], ["Mo", 0.4762, 0.8401, 0.0715], ["S", 0.1426, 0.5061, 0.0071], ["S", 0.1445, 0.5061, 0.1383], ["Mo", 0.4778, 0.341, 0.0731], ["S", 0.1444, 0.0066, 0.0073], ["S", 0.1425, 0.0062, 0.1388], ["Mo", 0.6447, 0.6728, 0.0719], ["S", 0.31, 0.3386, 0.0069], ["S", 0.3087, 0.3384, 0.1379], ["Mo", 0.8098, 0.0062, 0.0719], ["S", 0.4765, 0.6721, 0.0064], ["S", 0.4768, 0.673, 0.1365], ["Mo", 0.6434, 0.1728, 0.0726], ["S", 0.3087, 0.8421, 0.0079], ["S", 0.3115, 0.8403, 0.1387], ["Mo", 0.811, 0.5067, 0.0721], ["S", 0.4771, 0.1744, 0.0083], ["S", 0.4783, 0.1747, 0.1392], ["Mo", 0.9774, 0.8395, 0.0726], ["S", 0.644, 0.5058, 0.0065], ["S", 0.6462, 0.5078, 0.1378], ["Mo", 0.9769, 0.3394, 0.073], ["S", 0.6433, 0.007, 0.0059], ["S", 0.6422, 0.0046, 0.1367], ["O", 0.1349, 0.5344, 0.3701], ["Al", 0.6745, 0.706, 0.4997], ["Ti", 0.052, 0.8249, 0.5931], ["O", 0.3718, 0.4423, 0.6251], ["O", 0.1474, 0.491, 0.5805], ["Al", 0.0623, 0.1314, 0.8139], ["Ti", 0.3627, 0.0726, 0.3615], ["O", 0.0821, 0.9868, 0.7888], ["O", 0.3838, 0.2561, 0.3273], ["Al", 0.8794, 0.5406, 0.4751], ["Ti", 0.0355, 0.064, 0.6688], ["Ti", 0.363, 0.5674, 0.5702], ["O", 0.2738, 0.376, 0.4125], ["O", 0.6376, 0.7119, 0.4268], ["Ti", 0.7588, 0.3828, 0.3729], ["O", 0.6998, 0.377, 0.2933], ["O", 0.8586, 0.239, 0.8403], ["Al", 0.9691, 0.2541, 0.4843], ["Ti", 0.1563, 0.8659, 0.7669], ["Al", 0.7192, 0.1304, 0.5812], ["Ti", 0.9811, 0.3503, 0.6191], ["O", 0.8804, 0.6897, 0.6046], ["O", 0.4307, 0.4658, 0.732], ["O", 0.1431, 0.4588, 0.8588], ["N", 0.7342, 0.5818, 0.4808], ["O", 0.9481, 0.7322, 0.7618], ["Ti", 0.2331, 0.5268, 0.4298], ["N", 0.8725, 0.9429, 0.7079], ["O", 0.15, 0.7379, 0.7068], ["N", 0.9882, 0.5091, 0.6558], ["O", 0.3814, 0.6589, 0.7916], ["N", 0.0315, 0.1395, 0.3485], ["O", 0.0595, 0.9221, 0.5248], ["O", 0.4411, 0.9534, 0.3105], ["N", 0.4998, 0.4784, 0.2456], ["Al", 0.4872, 0.8906, 0.6412], ["O", 0.5437, 0.6622, 0.5494], ["O", 0.5674, 0.9292, 0.4549], ["O", 0.2247, 0.5218, 0.6952], ["O", 0.8733, 0.0103, 0.8164], ["O", 0.8356, 0.2706, 0.3434], ["O", 0.3144, 0.0019, 0.7353], ["O", 0.3599, 0.035, 0.8947], ["Al", 0.2325, 0.6379, 0.8288], ["Ti", 0.244, 0.3731, 0.7085], ["N", 0.7707, 0.2707, 0.6329], ["N", 0.5343, 0.146, 0.3994], ["Ti", 0.5783, 0.4671, 0.6745], ["O", 0.369, 0.7201, 0.6148], ["O", 0.6801, 0.7331, 0.7882], ["O", 0.0779, 0.1758, 0.488], ["Ti", 0.3706, 0.8349, 0.4586], ["Ti", 0.6497, 0.138, 0.4521], ["Al", 0.2645, 0.2589, 0.4705], ["Ti", 0.5989, 0.3873, 0.4644], ["O", 0.2422, 0.6838, 0.278], ["O", 0.9228, 0.9864, 0.605], ["Al", 0.3177, 0.7865, 0.338], ["Ti", 0.0466, 0.9765, 0.3551], ["O", 0.7061, 0.1268, 0.2487], ["Ti", 0.709, 0.8506, 0.6587], ["O", 0.696, 0.6512, 0.3281], ["O", 0.1465, 0.7303, 0.5848], ["O", 0.1205, 0.9501, 0.6527], ["Ti", 0.5687, 0.4452, 0.3039], ["N", 0.5609, 0.8376, 0.7011], ["Al", 0.3976, 0.9147, 0.8653], ["O", 0.8904, 0.2003, 0.5509], ["O", 0.4269, 0.0117, 0.6259], ["O", 0.9373, 0.8297, 0.4013], ["Al", 0.8583, 0.1239, 0.3639], ["O", 0.5143, 0.2592, 0.6969], ["Ti", 0.5163, 0.6743, 0.7472], ["Ti", 0.9547, 0.0089, 0.5304], ["O", 0.0526, 0.6868, 0.4771], ["O", 0.6437, 0.6649, 0.6734], ["Ti", 0.8661, 0.8519, 0.7749], ["O", 0.096, 0.2836, 0.7706], ["Ti", 0.9486, 0.5645, 0.7286], ["O", 0.2462, 0.8182, 0.8199], ["N", 0.2937, 0.657, 0.492], ["O", 0.2281, 0.1895, 0.6969], ["Al", 0.6031, 0.9778, 0.2863], ["Ti", 0.8004, 0.487, 0.6103], ["O", 0.914, 0.4882, 0.5446], ["Ti", 0.2282, 0.279, 0.3422], ["Al", 0.5922, 0.8307, 0.4011], ["O", 0.5756, 0.9825, 0.8515], ["O", 0.6008, 0.8212, 0.2536], ["O", 0.972, 0.4247, 0.2534], ["O", 0.6761, 0.1185, 0.7456], ["N", 0.6072, 0.4283, 0.5986], ["O", 0.3338, 0.7382, 0.8933], ["Al", 0.4163, 0.3496, 0.5713], ["Al", 0.7279, 0.8114, 0.2989], ["O", 0.5993, 0.1296, 0.5307], ["N", 0.21, 0.0725, 0.4092], ["N", 0.7555, 0.4886, 0.6932], ["Ti", 0.4133, 0.0935, 0.5477], ["O", 0.32, 0.4047, 0.522], ["N", 0.2583, 0.8571, 0.397], ["O", 0.6522, 0.9594, 0.6057], ["Ti", 0.1471, 0.8846, 0.4509], ["Al", 0.1098, 0.5949, 0.5287], ["Ti", 0.1315, 0.5026, 0.2933], ["Ti", 0.183, 0.641, 0.6526], ["N", 0.4261, 0.2551, 0.4999], ["Al", 0.8003, 0.2972, 0.2696], ["Al", 0.003, 0.3749, 0.8028], ["O", 0.7929, 0.8877, 0.5048], ["O", 0.8334, 0.1486, 0.4367], ["O", 0.8724, 0.5637, 0.3898], ["O", 0.3294, 0.1701, 0.5968], ["Ti", 0.7346, 0.075, 0.812], ["N", 0.7483, 0.3465, 0.4548], ["O", 0.8681, 0.3726, 0.75], ["O", 0.0665, 0.4317, 0.4711], ["N", 0.7071, 0.9451, 0.3441], ["O", 0.4064, 0.7266, 0.3856], ["O", 0.0689, 0.5598, 0.7898], ["O", 0.6038, 0.4297, 0.3892], ["O", 0.0494, 0.2499, 0.6553], ["O", 0.189, 0.981, 0.3048], ["N", 0.3088, 0.9422, 0.5016], ["Ti", 0.7034, 0.2733, 0.7064], ["O", 0.909, 0.8898, 0.2819], ["O", 0.2243, 0.3997, 0.2934], ["Ti", 0.3455, 0.1106, 0.6745], ["O", 0.1552, 0.2048, 0.8747], ["Al", 0.7628, 0.6547, 0.3996], ["H", 0.4265, 0.4899, 0.2241], ["H", 0.9459, 0.96, 0.2527], ["H", 0.1761, 0.9288, 0.2707], ["H", 0.55, 0.763, 0.2216], ["H", 0.396, 0.7115, 0.9108], ["H", 0.4377, 0.123, 0.9065], ["H", 0.2014, 0.1605, 0.8926], ["H", 0.1808, 0.4037, 0.8751]]}, "definitions": "The barrier for holes is the channel's valence edge less the insulator's, and that for electrons is the insulator's conduction edge less the channel's. By our own rule, the glass's valence edge passes over one filled level for every 20 anions, which in oxides usually puts it 0.2 to 0.7 eV under the highest, and with nitrogen can put it further. Its conduction edge passes over up to as many empty levels that are spread over fewer than ten atoms.", "run_times": ["r²SCAN and HSE06 on the channel in our DFT code, 2 runs (3 to 12 atoms): 8 to 30 s each on 16 vCPUs (AMD EPYC, Intel Xeon).", "melt, quench and vibrations of the glass with PET-MAD, 6 runs (113 atoms): 2,168 to 2,522 s each on 4 vCPUs (AMD EPYC).", "r²SCAN relaxation of the glass in our DFT code, 6 runs (113 atoms): 167 to 405 s each on 16 vCPUs (AMD EPYC).", "levels of the glass in our DFT code, once with HSE06 and twice with dielectric-dependent PBE0, 6 runs (113 atoms): 257 to 514 s each on 16 vCPUs (AMD EPYC).", "melt and quench of the film with PET-MAD, 16 runs (138 atoms): 1,453 to 4,272 s each on 4 vCPUs (AMD EPYC, Intel Xeon).", "relaxation of the sheet on the film with PET-MAD and D3, 16 runs (174 atoms): 277 to 660 s each on 4 vCPUs (AMD EPYC, Intel Xeon).", "r²SCAN+rVV10 relaxation of the stack in our DFT code, 16 runs (174 atoms): 69 to 223 s each on 16 vCPUs (AMD EPYC, Intel Xeon)."]}